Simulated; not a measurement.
{"title": "First ligand exchange, on hydroxylated α-Al₂O₃(0001), with 15.3 bridging OH per nm²: SiH₂(NMe₂)₂ binds at O–H and loses NMe₂ as HNMe₂", "sort": "first ligand exchange", "process": "Steps of this sort occur in a precursor's half-cycle of atomic layer deposition. These molecules and this surface are one of many combinations that were calculated for comparison, and need not be a working process.", "equation": "O–H* + SiH₂(NMe₂)₂ → O–SiH₂(NMe₂)* + HNMe₂", "notation": "A star marks what is bound to the surface. NMe₂ is dimethylamido.", "surface": "hydroxylated α-Al₂O₃(0001), with 15.3 bridging OH per nm²", "molecules": ["SiH₂(NMe₂)₂, bis(dimethylamino)silane", "HNMe₂, dimethylamine"], "series": [{"series": "on several surfaces: SiH₂(NMe₂)₂ binds at X–H and loses NMe₂ as HNMe₂", "what_changes": "the surface", "here": "hydroxylated α-Al₂O₃(0001), with 15.3 bridging OH per nm²"}, {"series": "on hydroxylated α-Al₂O₃(0001), with 15.3 bridging OH per nm²: SiH₂L₂ binds at O–H and loses L as HL", "what_changes": "the ligand L", "here": "NMe₂"}, {"series": "on hydroxylated α-Al₂O₃(0001), with 15.3 bridging OH per nm²: a precursor of Si binds at O–H and loses NMe₂ as HNMe₂", "what_changes": "the rest of the precursor", "here": "SiH₂(NMe₂)₂"}], "method": {"slab": "The slab was cut from the bulk crystal, with 4 Al–O₃–Al layers, of which the lowest is held. Each outer Al was replaced by three H. Its back is bare and relaxed. The cell has r²SCAN+rVV10's own lattice constants. For this record DFT relaxed all but the 35 held atoms of the slab's 154 (Al₄₉H₂₁O₈₄), in a periodic cell of 12.58 by 12.58 Å at 120° (1.37 nm²) that is 25 Å high. Any DFT that went into making the slab beforehand, as for its lattice constants, was done in our DFT code, another plane-wave PAW code.", "dft": "Plane-wave PAW DFT in VASP 6.6.1, with a cutoff of 500 eV, the Γ point alone, Gaussian smearing of 0.01 eV and a dipole correction. Each gas is one molecule in a box, at the same cutoff. The PAW datasets are VASP's Al, C_GW_new, H_GW, N_GW_new, O_GW_new and Si, whose projectors are applied in real space on slabs. Structures were converged on r²SCAN+rVV10's own forces, to 0.03 eV/Å unless a doubt says otherwise, by our optimiser, in which a learned potential only chooses the next point. Each energy is then a single point from a fresh start, with its total moment held at a whole number. Where a closed shell on a slab had orbitals that polarise easily, or a narrow gap, a start with opposed moments was tried too, and a triplet if that won, if the gap was narrow or, in r²SCAN+rVV10, if one atom had filled and empty levels close together. A molecule with a small gap was tried at other total moments. Other methods began from r²SCAN+rVV10's moments, and on a slab kept an open shell's total. The lowest state is given, and that search can miss a lower one. The values in HSE06-D3(BJ), rev-vdW-DF2 and RPBE are such single points on r²SCAN+rVV10's structures, and not those methods' own minima or saddles. RPBE has no dispersion term, so can put a state that dispersion binds, as it does a large adsorbed molecule, far too high. Short launches in RPBE start each run, seed its spins, and print the charges of r²SCAN+rVV10's orbitals, which they then hold still. Their energies and forces, of which VASP can warn, aren't used.", "search": "Paths were searched with the potential PET-MAD (PET-MAD-S 1.6, learned from r²SCAN without spin), with D3(BJ) added. From 18 choices of reacting atoms it relaxed 200 poses with the bonds half made, tried to climb from 32 of them to saddles, and drove the bonds from 20 other starts, and found 30 paths, repeats included. The choices were of these sorts: at an OH bonded to two Al, with that group's own hydrogen; at an OH bonded to two Al, with the proton of a neighbour, an OH bonded to two Al. A second learned potential made 177 further searches for saddles and relaxed 200 poses of the adsorbed gas. 4 of the lowest paths were then tried in DFT. The record gives one that runs downhill from the gas if there is one, and otherwise the lowest, preferring those without side reactions. Each saddle has a negative curvature in DFT, and was followed down on both sides. A lower path, or another reaction altogether, may exist. Any barrier between the gas and the path's start wasn't searched for in DFT.", "zero_point_terms": "They are harmonic, from the vibrations of 15 atoms at and around the reacting bonds, with all the others held. Each is for r²SCAN+rVV10's own states, and needn't suit a method whose value is between others. None is given for a value whose free molecule isn't wholly among those atoms. DFT's are from central differences of 0.03 Å, which soften the turning of an X–H, so that a free H₂'s or HF's reads up to about 200i cm⁻¹. "}, "known_errors": ["This sort of step missed our check against measurements. Against 4 measured apparent activation energies, of silanes with silica's OH and of water with Al–CH₃, with zero-point terms added, r²SCAN+rVV10 was off by 0.27 eV on average (31% of their mean size), and too low in 2. On the same structures the error was 0.26 eV (30%) in HSE06-D3(BJ), 0.28 eV (33%) in rev-vdW-DF2, 0.48 eV (56%) in RPBE. Of 5 differences over 0.3 eV between those cases, r²SCAN+rVV10 had the right sign in 3, and was off by 0.45 eV (55%) on average. One reference was measured in supercritical CO₂, and one is our slope through two measured rates. No barrier of a metal precursor, or on a nitride, was checked. As a rough test of energies, one molecule's ligand exchanges in r²SCAN+rVV10 released this share of a whole cycle's measured heat, which includes the film's condensation: 72% for Al₂O₃. These checks, and any counts of repeated searches, are from calculations in our DFT code, another code. On our DFT code's structures for 81 cases, VASP's barriers and energies differed from that code's by a mean 0.016 eV in r²SCAN+rVV10 (1.4% of their mean size), by 0.009 eV or less in HSE06-D3(BJ) and RPBE (under 1%), and by 0.031 eV in rev-vdW-DF2 (3%). In the 38 quickest of 64 cases that were repeated whole, r²SCAN+rVV10's values differed by a median 0.013 eV (1%). But three of those searches ended with another path or site, and had values up to fourfold, or 1.5 eV, apart.", "In 97 random steps of this kind, searched with one potential, a second search with twice the tries found a path more than 0.1 eV lower, or one with no barrier, in 16, where barriers averaged 0.9 eV. Three slower ones hadn't ended, and neither search can find a mechanism that wasn't among its routes.", "In our DFT code, a finer k-mesh moved barriers and reaction energies by under 0.01 eV on average (under 1%), and by 0.17 eV at most.", "Energies are electronic ones, extrapolated to no smearing, with no zero-point, thermal or entropy terms and no spin–orbit coupling. They hold for this slab and coverage, and the slab's size wasn't varied for this case."], "reacting_bonds": {"site_and_mechanism": "at an OH bonded to two Al, with the proton of a neighbour, an OH bonded to two Al", "bonds_to_form": ["H144–N168", "Si155–O128"], "bonds_to_break": ["O124–H144"], "pairs_that_the_search_drew_together": ["H151–O124"], "bonds_free_to_break_or_stay": ["Si155–N168", "O128–H151"]}, "outcome": "Two saddles were found on the path. The path's largest rise is from the path's end to the products apart.", "values": [{"quantity": "barrier", "definition": "The energy of saddle 1 less that of the adsorbed complex. It's the path's largest rise from a minimum to a later saddle. The path itself starts 0.15 eV above the latter, and no barrier between those two was calculated.", "eV": {"r²SCAN+rVV10": 0.61, "HSE06-D3(BJ)": 0.59, "rev-vdW-DF2": 0.56, "RPBE": 0.91}, "agreement": "The slab's 3 methods with dispersion span 0.05 eV, or 8% of r²SCAN+rVV10's value.", "zero_point_term_to_add_eV": {"r²SCAN+rVV10": -0.08}}, {"quantity": "saddle's energy from the gas", "definition": "The energy of saddle 1 less that of the reactants apart. It's negative where the saddle lies below the gas's level.", "eV": {"r²SCAN+rVV10": -0.07, "HSE06-D3(BJ)": -0.16, "rev-vdW-DF2": -0.07, "RPBE": 1.53}, "agreement": "The slab's 3 methods with dispersion agree on the sign, and span 0.09 eV. RPBE, without dispersion, has the opposite sign to r²SCAN+rVV10."}, {"quantity": "reverse barrier", "definition": "The energy of saddle 1 less that of the path's end. It's the largest such rise on the way back from the path's end.", "eV": {"r²SCAN+rVV10": 1.23, "HSE06-D3(BJ)": 1.24, "rev-vdW-DF2": 1.1, "RPBE": 1.35}, "agreement": "The slab's 3 methods with dispersion span 0.14 eV, or 11% of r²SCAN+rVV10's value.", "zero_point_term_to_add_eV": {"r²SCAN+rVV10": -0.14}}, {"quantity": "largest rise", "definition": "Each method's own largest rise from one state to a later one, between the reactants and the products, among the states that it calculated. In r²SCAN+rVV10 it's from the path's end to the products apart.", "eV": {"r²SCAN+rVV10": 0.67, "HSE06-D3(BJ)": 0.68, "rev-vdW-DF2": 0.65, "RPBE": 1.53}, "agreement": "The slab's 3 methods with dispersion span 0.03 eV, or 4% of r²SCAN+rVV10's value."}, {"quantity": "adsorption energy", "definition": "The energy of the adsorbed complex less that of the reactants apart. It's negative where the gas binds, before it reacts. Only places near the reacting sites were searched.", "eV": {"r²SCAN+rVV10": -0.68, "HSE06-D3(BJ)": -0.75, "rev-vdW-DF2": -0.63, "RPBE": 0.62}, "agreement": "The slab's 3 methods with dispersion agree on the sign, and span 0.12 eV, or 18% of r²SCAN+rVV10's value. RPBE, without dispersion, has the opposite sign to r²SCAN+rVV10."}, {"quantity": "reaction energy", "definition": "The energy of the products apart less that of the reactants apart. It's negative where the step releases energy. The surface after was relaxed from this path's end, and may not be in its lowest form.", "eV": {"r²SCAN+rVV10": -0.62, "HSE06-D3(BJ)": -0.72, "rev-vdW-DF2": -0.52, "RPBE": 0.13}, "agreement": "The slab's 3 methods with dispersion agree on the sign, and span 0.20 eV, or 32% of r²SCAN+rVV10's value. RPBE, without dispersion, has the opposite sign to r²SCAN+rVV10."}, {"quantity": "reaction energy to the lowest product found", "definition": "The same equation's energy, to the lowest product of a separate search over sites and conformers, which a learned potential proposed and DFT relaxed. No path to that product was calculated. This case's series take this value. Its route or site, before it relaxed: at an OH bonded to two Al, with that group's own hydrogen. In it O114 is bonded to Si155, Al110 and Al100; Si155 is bonded to H156, H157, O114 and N159.", "eV": {"r²SCAN+rVV10": -0.97, "HSE06-D3(BJ)": -1.07, "rev-vdW-DF2": -0.91, "RPBE": -0.2}, "agreement": "The slab's 3 methods with dispersion agree on the sign, and span 0.16 eV, or 16% of r²SCAN+rVV10's value. RPBE, without dispersion, has the same sign as r²SCAN+rVV10."}, {"quantity": "reaction energy before anything leaves", "definition": "The energy of the path's end less that of the reactants apart.", "eV": {"r²SCAN+rVV10": -1.3, "HSE06-D3(BJ)": -1.4, "rev-vdW-DF2": -1.17, "RPBE": 0.18}, "agreement": "The slab's 3 methods with dispersion agree on the sign, and span 0.23 eV, or 18% of r²SCAN+rVV10's value. RPBE, without dispersion, has the opposite sign to r²SCAN+rVV10."}, {"quantity": "desorption energy of what leaves", "definition": "The energy of the products apart less that of the path's end. It includes the surface's relaxation afterwards, and no barrier to it was searched for.", "eV": {"r²SCAN+rVV10": 0.67, "HSE06-D3(BJ)": 0.68, "rev-vdW-DF2": 0.65, "RPBE": -0.05}, "agreement": "The slab's 3 methods with dispersion agree on the sign, and span 0.03 eV, or 4% of r²SCAN+rVV10's value. RPBE, without dispersion, has the opposite sign to r²SCAN+rVV10."}], "rate_constants": {"about": "log₁₀ of rates in s⁻¹ over one saddle at one site, by harmonic transition-state theory. Each takes its method's energies, and r²SCAN+rVV10's quantum vibrations of the atoms that the zero-point terms cover, with those under 50 cm⁻¹ raised to that. The spread is that of the methods with dispersion. It isn't the whole error, since tunnelling, other paths, anharmonic motion and the other atoms' entropy are left out. None is given where a barrier is too low for the theory, or from a molecule that the method binds by under 3kT. They haven't been checked against measurements, and aren't rates of growth or etching.", "tables": [{"of": "From the adsorbed complex over saddle 1. The molecule can desorb instead, so this doesn't rank gases by how readily they react.", "rates": [{"celsius": 100, "log10_per_second": {"r²SCAN+rVV10": 5.0, "HSE06-D3(BJ)": 5.3, "rev-vdW-DF2": 5.8, "RPBE": null}, "spread_in_decades": 0.8}, {"celsius": 200, "log10_per_second": {"r²SCAN+rVV10": 6.5, "HSE06-D3(BJ)": 6.7, "rev-vdW-DF2": 7.1, "RPBE": null}, "spread_in_decades": 0.6}, {"celsius": 300, "log10_per_second": {"r²SCAN+rVV10": 7.4, "HSE06-D3(BJ)": 7.6, "rev-vdW-DF2": 7.9, "RPBE": null}, "spread_in_decades": 0.5}, {"celsius": 400, "log10_per_second": {"r²SCAN+rVV10": 8.0, "HSE06-D3(BJ)": 8.2, "rev-vdW-DF2": 8.5, "RPBE": null}, "spread_in_decades": 0.5}]}, {"of": "Backwards from the path's end over saddle 1. The molecule can desorb instead, so this doesn't rank gases by how readily they react.", "rates": [{"celsius": 100, "log10_per_second": {"r²SCAN+rVV10": -2.1, "HSE06-D3(BJ)": -2.2, "rev-vdW-DF2": -0.3, "RPBE": null}, "spread_in_decades": 1.9}, {"celsius": 200, "log10_per_second": {"r²SCAN+rVV10": 1.0, "HSE06-D3(BJ)": 0.9, "rev-vdW-DF2": 2.4, "RPBE": null}, "spread_in_decades": 1.5}, {"celsius": 300, "log10_per_second": {"r²SCAN+rVV10": 3.0, "HSE06-D3(BJ)": 2.9, "rev-vdW-DF2": 4.2, "RPBE": null}, "spread_in_decades": 1.3}, {"celsius": 400, "log10_per_second": {"r²SCAN+rVV10": 4.4, "HSE06-D3(BJ)": 4.4, "rev-vdW-DF2": 5.4, "RPBE": null}, "spread_in_decades": 1.0}]}]}, "notes": ["Where two minima follow each other on the path, the saddle between them wasn't located. They can differ in conformation or in bonding.", "HSE06-D3(BJ)'s exact exchange is on VASP's coarser grid (PRECFOCK = Fast). "], "states": {"about": "All of these are r²SCAN+rVV10's, unless a key names another method. An atom's number is its place in the cell, and a bonded neighbour is any atom within about 1.3 times the sum of the covalent radii, which at a saddle can be a mere contact. Energies count from the surface before the step, with any arriving gas far away. An imaginary wavenumber is from DFT's curvature along a direction that the optimiser's model gave, so its size is roughly a lower limit. Stiff vibrations are the harmonic ones above 1300 cm⁻¹, of the atoms around the reacting bonds alone. A slab's gap and edges are those of the whole thin slab at its k-points, surface states and underside included, so they aren't the material's own. Where a molecule has no bound empty level, its LUMO is a state of its box. The dipole is the whole cell's, and is positive where its positive end is on top. Bader's charges are from VASP's smooth valence density, in basins that critic2 found, and in tests lay up to 0.23 e from those of our DFT code (about 6% of Si's, and 10% of H's). ", "in_order": [{"state": "the surface before the step", "is": "a minimum", "lengths_Å": {"O124–H144": 0.96, "H151–O124": 2.08, "O128–H151": 0.97}, "stiff_vibrations_per_cm": [3583, 3870], "bonded_neighbours_Å": {"O124": "H144 0.96, Al110 1.82, Al103 1.93", "O128": "H151 0.97, Al109 1.82, Al100 1.92", "H144": "O124 0.96", "H151": "O128 0.97"}, "bader_charges_e": {"O124": -1.47, "O128": -1.53, "H144": 0.63, "H151": 0.68}, "gap_eV": {"r²SCAN+rVV10": 4.97, "HSE06-D3(BJ)": 5.65}, "band_edges_from_the_vacuum_eV": {"r²SCAN+rVV10": {"highest_filled": -5.57, "lowest_empty": -0.6}, "HSE06-D3(BJ)": {"highest_filled": -6.32, "lowest_empty": -0.67}}, "dipole_e_Å": 0.85}, {"state": "the arriving gas", "is": "a molecule of SiC₄H₁₄N₂", "lengths_Å": {"Si155–N168": 1.71}, "stiff_vibrations_per_cm": [2156, 2167], "bonded_neighbours_Å": {"Si155": "H157 1.49, H156 1.49, N168 1.71, N159 1.71", "N168": "C169 1.45, C167 1.45, Si155 1.71"}, "bader_charges_e": {"Si155": 2.86, "N168": -1.57}, "homo_lumo_gap_eV": {"r²SCAN+rVV10": 4.98, "HSE06-D3(BJ)": 5.34}}, {"state": "the adsorbed complex", "is": "a minimum off the path, the lowest that was found with the gas whole, which may lie at another site", "energy_eV": -0.68, "lengths_Å": {"Si155–N168": 1.74, "N168–H141": 1.91, "N159–H135": 2.12}, "stiff_vibrations_per_cm": [2109, 2237, 3709, 3763], "bonded_neighbours_Å": {"H135": "O114 0.97", "H141": "O121 0.98", "Si155": "H157 1.48, H156 1.50, N159 1.73, N168 1.74", "N159": "C158 1.46, C160 1.47, Si155 1.73", "N168": "C167 1.46, C169 1.46, Si155 1.74"}, "bader_charges_e": {"H135": 0.64, "H141": 0.67, "Si155": 2.86, "N159": -1.52, "N168": -1.52, "sum over the atoms from the gas": 0.05}, "gap_eV": {"r²SCAN+rVV10": 4.68, "HSE06-D3(BJ)": 5.23}, "dipole_e_Å": 0.82}, {"state": "the path's start", "is": "a minimum", "energy_eV": -0.53, "lengths_Å": {"H144–N168": 2.15, "Si155–O128": 1.91, "O124–H144": 0.96, "H151–O124": 2.17, "Si155–N168": 1.77, "O128–H151": 0.99}}, {"state": "saddle 1", "is": "a saddle", "energy_eV": -0.07, "lengths_Å": {"H144–N168": 1.85, "Si155–O128": 1.81, "O124–H144": 1.0, "H151–O124": 1.22, "Si155–N168": 1.81, "O128–H151": 1.3}, "angles_deg": {"O124–H144–N168": 149, "Si155–N168–H144": 97, "N168–Si155–O128": 110, "H151–O128–Si155": 100}, "imaginary_wavenumber_per_cm": 970, "stiff_vibrations_per_cm": [1346, 1714, 1858, 1952, 3196], "bonded_neighbours_Å": {"O124": "H144 1.00, H151 1.22, Al110 1.88, Al103 2.11", "O128": "Si155 1.81, Al109 1.91, Al100 2.10", "H144": "O124 1.00", "H151": "O124 1.22", "Si155": "H157 1.53, H156 1.55, N159 1.77, N168 1.81, O128 1.81", "N168": "C167 1.46, C169 1.46, Si155 1.81"}, "bader_charges_e": {"O124": -1.46, "O128": -1.58, "H144": 0.67, "H151": 0.64, "Si155": 2.97, "N168": -1.48}, "gap_eV": {"r²SCAN+rVV10": 4.06, "HSE06-D3(BJ)": 4.65}, "dipole_e_Å": 0.52}, {"state": "intermediate 1", "is": "a minimum", "energy_eV": -1.03, "lengths_Å": {"H144–N168": 1.04, "Si155–O128": 1.67, "O124–H144": 1.71, "H151–O124": 0.98, "Si155–N168": 2.12, "O128–H151": 2.23}, "stiff_vibrations_per_cm": [1361, 1537, 1908, 2006, 2996, 3542], "bonded_neighbours_Å": {"O124": "H151 0.98, Al110 1.83, Al103 1.93", "O128": "Si155 1.67, Al109 1.84, Al100 2.02", "H144": "N168 1.04", "H151": "O124 0.98", "Si155": "H157 1.51, H156 1.53, O128 1.67, N159 1.75, N168 2.12", "N168": "H144 1.04, C167 1.47, C169 1.47, Si155 2.12"}, "bader_charges_e": {"O124": -1.5, "O128": -1.65, "H144": 0.53, "H151": 0.67, "Si155": 2.94, "N168": -1.31}, "gap_eV": {"r²SCAN+rVV10": 4.3, "HSE06-D3(BJ)": 4.76}, "dipole_e_Å": 1.0}, {"state": "saddle 2", "is": "a saddle", "energy_eV": -0.99, "lengths_Å": {"H144–N168": 1.03, "Si155–O128": 1.66, "O124–H144": 1.79, "H151–O124": 0.97, "Si155–N168": 2.49, "O128–H151": 2.28}, "angles_deg": {"O124–H144–N168": 153, "Si155–N168–H144": 101, "N168–Si155–O128": 107, "H151–O128–Si155": 96}, "stiff_vibrations_per_cm": [1538, 2038, 2144, 3236, 3565], "bonded_neighbours_Å": {"O124": "H151 0.97, Al110 1.82, Al103 1.91", "O128": "Si155 1.66, Al109 1.84, Al100 2.03", "H144": "N168 1.03", "H151": "O124 0.97", "Si155": "H157 1.49, H156 1.51, O128 1.66, N159 1.75", "N168": "H144 1.03, C169 1.45, C167 1.46"}, "bader_charges_e": {"O124": -1.51, "O128": -1.65, "H144": 0.5, "H151": 0.67, "Si155": 2.88, "N168": -1.23}, "gap_eV": {"r²SCAN+rVV10": 4.35, "HSE06-D3(BJ)": 4.89}, "dipole_e_Å": 0.87}, {"state": "intermediate 2", "is": "a minimum", "energy_eV": -1.29, "lengths_Å": {"H144–N168": 1.02, "Si155–O128": 1.63, "O124–H144": 3.33, "H151–O124": 0.97, "Si155–N168": 3.64, "O128–H151": 2.32}, "stiff_vibrations_per_cm": [1506, 2176, 2229, 3365, 3655], "bonded_neighbours_Å": {"O124": "H151 0.97, Al110 1.81, Al103 1.90", "O128": "Si155 1.63, Al109 1.83, Al100 2.00", "H144": "N168 1.02", "H151": "O124 0.97", "Si155": "H157 1.48, H156 1.49, O128 1.63, N159 1.73", "N168": "H144 1.02, C169 1.45, C167 1.45"}, "bader_charges_e": {"O124": -1.51, "O128": -1.65, "H144": 0.47, "H151": 0.67, "Si155": 2.91, "N168": -1.2}, "gap_eV": {"r²SCAN+rVV10": 4.55, "HSE06-D3(BJ)": 5.12}, "dipole_e_Å": 0.84}, {"state": "the path's end", "is": "a minimum", "energy_eV": -1.3, "lengths_Å": {"H144–N168": 1.02, "Si155–O128": 1.63, "O124–H144": 3.37, "H151–O124": 0.97, "Si155–N168": 3.58, "O128–H151": 2.32}, "stiff_vibrations_per_cm": [1499, 2162, 2254, 3378, 3668], "bonded_neighbours_Å": {"O124": "H151 0.97, Al110 1.81, Al103 1.89", "O128": "Si155 1.63, Al109 1.83, Al100 2.00", "H144": "N168 1.02", "H151": "O124 0.97", "Si155": "H157 1.48, H156 1.49, O128 1.63, N159 1.73", "N168": "H144 1.02, C169 1.45, C167 1.45"}, "bader_charges_e": {"O124": -1.51, "O128": -1.65, "H144": 0.45, "H151": 0.67, "Si155": 2.92, "N168": -1.2}, "gap_eV": {"r²SCAN+rVV10": 4.57, "HSE06-D3(BJ)": 5.1}, "dipole_e_Å": 0.86}, {"state": "the surface after the step", "is": "a minimum", "lengths_Å": {"Si155–O128": 1.63, "H151–O124": 0.97, "O128–H151": 2.32}, "stiff_vibrations_per_cm": [2099, 2250, 3673], "bonded_neighbours_Å": {"O124": "H151 0.97, Al110 1.81, Al103 1.89", "O128": "Si155 1.63, Al109 1.84, Al100 2.02", "H151": "O124 0.97", "Si155": "H157 1.48, H156 1.50, O128 1.63, N159 1.72"}, "bader_charges_e": {"O124": -1.52, "O128": -1.65, "H151": 0.67, "Si155": 2.92}, "gap_eV": {"r²SCAN+rVV10": 4.81, "HSE06-D3(BJ)": 5.44}, "band_edges_from_the_vacuum_eV": {"r²SCAN+rVV10": {"highest_filled": -5.41, "lowest_empty": -0.6}, "HSE06-D3(BJ)": {"highest_filled": -6.07, "lowest_empty": -0.63}}, "dipole_e_Å": 0.83}, {"state": "the leaving gas", "is": "a molecule of C₂H₇N", "lengths_Å": {"H144–N168": 1.01}, "stiff_vibrations_per_cm": [1471, 3488], "bonded_neighbours_Å": {"H144": "N168 1.01", "N168": "H144 1.01, C169 1.45, C167 1.45"}, "bader_charges_e": {"H144": 0.4, "N168": -1.16}, "homo_lumo_gap_eV": {"r²SCAN+rVV10": 5.13, "HSE06-D3(BJ)": 5.6}}]}, "structures": {"about": "Positions in Å of the reacting groups and the atoms that hold them, with the vacuum along +z. The slab is periodic in its plane, so two bonded atoms may be printed a cell apart. The minima and saddles are r²SCAN+rVV10's.", "the path's start": "Al100 1.75 5.21 11.32; Al103 5.40 8.30 11.41; Al109 3.59 3.08 11.69; Al110 2.68 7.79 11.73; O124 4.22 7.34 12.53; O128 3.32 4.63 12.77; H144 4.35 7.14 13.47; H151 4.13 5.18 12.59; Si155 3.29 4.60 14.68; H156 1.85 5.12 14.62; H157 4.72 4.09 14.65; C158 3.61 2.03 15.84; N159 2.73 3.09 15.39; C160 1.35 2.80 15.72; H161 3.51 1.86 16.92; H162 3.38 1.07 15.35; H163 4.65 2.28 15.63; H164 1.23 2.62 16.80; H165 0.71 3.64 15.45; H166 0.98 1.90 15.20; C167 5.19 6.40 15.78; N168 3.84 6.16 15.31; C169 2.96 7.24 15.71; H170 5.21 6.60 16.87; H171 5.83 5.53 15.59; H172 5.66 7.27 15.29; H173 1.92 7.01 15.45; H174 3.22 8.19 15.22; H175 3.00 7.40 16.80", "saddle 1": "Al100 1.74 5.20 11.35; Al103 5.42 8.27 11.35; Al109 3.60 3.18 11.72; Al110 2.64 7.79 11.69; O124 4.15 7.09 12.56; O128 3.28 4.78 12.72; H144 4.21 7.11 13.55; H151 3.90 5.90 12.51; Si155 3.28 4.73 14.53; H156 1.84 5.28 14.58; H157 4.71 4.20 14.57; C158 3.60 2.20 15.80; N159 2.72 3.25 15.33; C160 1.35 2.96 15.67; H161 3.50 2.05 16.88; H162 3.38 1.22 15.33; H163 4.64 2.44 15.58; H164 1.24 2.74 16.74; H165 0.70 3.81 15.45; H166 0.95 2.09 15.12; C167 5.18 6.44 15.80; N168 3.86 6.31 15.18; C169 2.97 7.32 15.73; H170 5.10 6.43 16.90; H171 5.82 5.61 15.51; H172 5.67 7.38 15.51; H173 1.96 7.20 15.33; H174 3.31 8.34 15.46; H175 2.91 7.27 16.82", "saddle 2": "Al100 1.77 5.17 11.41; Al103 5.40 8.30 11.38; Al109 3.58 3.13 11.72; Al110 2.70 7.78 11.71; O124 4.25 7.35 12.56; O128 3.15 4.58 12.77; H144 3.88 7.31 14.32; H151 4.49 6.40 12.55; Si155 3.20 4.53 14.43; H156 1.90 5.19 14.81; H157 4.65 4.53 14.76; C158 3.88 2.09 15.70; N159 2.86 3.03 15.27; C160 1.52 2.58 15.60; H161 3.75 1.84 16.76; H162 3.85 1.15 15.13; H163 4.87 2.53 15.58; H164 1.45 2.33 16.67; H165 0.79 3.36 15.38; H166 1.22 1.69 15.03; C167 5.01 6.83 15.94; N168 3.74 6.83 15.22; C169 2.66 7.44 15.97; H170 4.97 6.13 16.78; H171 5.81 6.52 15.26; H172 5.26 7.83 16.33; H173 1.77 7.52 15.34; H174 2.91 8.45 16.33; H175 2.41 6.82 16.84", "the path's end": "Al100 1.77 5.18 11.43; Al103 5.39 8.30 11.40; Al109 3.58 3.11 11.71; Al110 2.71 7.77 11.72; O124 4.24 7.39 12.59; O128 3.16 4.57 12.73; H144 1.61 8.52 14.37; H151 4.51 6.46 12.68; Si155 3.24 4.67 14.36; H156 1.87 4.94 14.89; H157 4.19 5.73 14.75; C158 5.11 3.11 15.74; N159 3.76 3.28 15.23; C160 2.85 2.25 15.71; H161 5.12 3.07 16.84; H162 5.57 2.18 15.38; H163 5.74 3.95 15.44; H164 2.79 2.25 16.81; H165 1.85 2.42 15.31; H166 3.18 1.24 15.40; C167 2.73 7.97 15.98; N168 1.61 7.78 15.07; C169 0.33 7.67 15.74; H170 2.85 7.07 16.60; H171 3.64 8.10 15.39; H172 2.59 8.83 16.65; H173 -0.46 7.52 15.01; H174 0.08 8.54 16.37; H175 0.34 6.79 16.40"}, "run_times": ["search for the step's paths with the learned potential PET-MAD and D3(BJ) (175 atoms): 10,372 s on 16 vCPUs (AMD EPYC).", "first guesses at the step's saddles with the learned potential PET-MAD and D3(BJ) (175 atoms): 742 s on 16 vCPUs (AMD EPYC).", "searches for saddles and their ends with a learned potential, and not DFT, 3 runs (175 atoms): 44 to 475 s each on one shared H100.", "turning groups about their bonds, with no energies: 4 s on 4 vCPUs (AMD EPYC).", "relaxations with a learned potential, and not DFT, 2 runs (165 to 175 atoms): 34 to 55 s each on one shared H100.", "checks of the proposed structures with the learned potential PET-MAD and D3(BJ), 2 runs (175 atoms): 59 to 1,213 s each on 8 vCPUs (AMD EPYC).", "r²SCAN+rVV10 relaxation in VASP, with the learned potential PET-MAD choosing the steps, 10 runs (154 to 175 atoms): 444 to 911 s each on 32 vCPUs (AMD EPYC, Intel Xeon).", "r²SCAN+rVV10 single point in VASP, after a rough start in RPBE, 16 runs (154 to 175 atoms): 261 to 446 s each on 32 vCPUs (AMD EPYC, Intel Xeon).", "r²SCAN+rVV10 relaxation of a molecule in VASP, with the learned potential PET-MAD choosing the steps, 4 runs (10 to 21 atoms): 109 to 4,666 s each on 8 vCPUs (AMD EPYC).", "r²SCAN+rVV10 single point of a molecule in VASP, after a rough start in RPBE, 3 runs (10 to 21 atoms): 119 to 275 s each on 8 vCPUs (AMD EPYC).", "r²SCAN+rVV10 search for saddles and their ends in VASP, with the learned potential PET-MAD choosing the steps, 2 runs (175 atoms): 6,839 to 13,505 s each on 32 vCPUs (AMD EPYC).", "search for the lowest product with the learned potential PET-MAD and D3(BJ) (175 atoms): 644 s on 16 vCPUs (AMD EPYC).", "rev-vdW-DF2 single point in VASP, after a rough start in RPBE, 9 runs (154 to 175 atoms): 190 to 378 s each on 16 vCPUs (AMD EPYC, Intel Xeon).", "RPBE single point in VASP, after a rough start in RPBE, 9 runs (154 to 175 atoms): 163 to 345 s each on 16 vCPUs (AMD EPYC, Intel Xeon).", "HSE06-D3(BJ) single point in VASP, after a rough start in RPBE, 9 runs (154 to 175 atoms): 669 to 1,360 s each on 32 vCPUs (AMD EPYC, Intel Xeon).", "rev-vdW-DF2 single point of a molecule in VASP, after a rough start in RPBE, 2 runs (10 to 21 atoms): 56 to 83 s each on 8 vCPUs (AMD EPYC).", "RPBE single point of a molecule in VASP, after a rough start in RPBE, 2 runs (10 to 21 atoms): 22 to 56 s each on 8 vCPUs (AMD EPYC).", "HSE06-D3(BJ) single point of a molecule in VASP, after a rough start in RPBE, 2 runs (10 to 21 atoms): 58 to 203 s each on 8 vCPUs (AMD EPYC).", "r²SCAN+rVV10 force constants by finite differences in VASP, 8 runs (154 to 175 atoms): 6,635 to 17,388 s each on 32 vCPUs (AMD EPYC, Intel Xeon).", "r²SCAN+rVV10 force constants by finite differences in VASP, 2 runs (10 to 21 atoms): 2,157 to 2,502 s each on 8 vCPUs (AMD EPYC)."]}